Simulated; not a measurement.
{"formula": "C3H10I3NO3Pb", "space_group": "C2", "property": "electric field gradients and quadrupole couplings", "method": {"name": "r²SCAN+rVV10", "program": "dft", "known_error": "In our tests on 74 crystals, 83 quadrupole couplings of various elements lay typically 10% from the measured ones, and within 25% four times in five, though small ones can be far off."}, "notes": ["The gradients are for atoms at rest. Vzz is the tensor's principal value of largest size. A coupling is the size of eQVzz/h, for the isotope's tabulated quadrupole moment Q (Stone, IAEA, INDC(NDS)-0833, 2021). A site's number counts its element's sites in the structure's order.", "Spin–orbit coupling is left out, which can move the gradients at and beside Pb and I. In our tests it moved some heavy elements' by next to nothing, and Bi's in Bi₂Se₃ by over half.", "We haven't compared a gradient at Pb with measurement, so the known error doesn't cover it.", "Our tests had no ²H, and no ¹⁴N in a molecule. Where water or a CH₃, NH₃ or NH₄ group turns, a measured coupling is an average, and can be far smaller.", "The remaining notes are on the crystal's structure and ground state.", "The gap in r²SCAN+rVV10 is typically 20 to 30% too narrow, by our tests.", "With spin–orbit coupling a gap in r²SCAN+rVV10 is usually too narrow, so it needn't be nearer the real one than the gap without."], "values": {"sites": {"N": {"Vzz_1e21_V_per_m2": 2.12, "asymmetry": 0.6, "isotope": "14N", "quadrupole_coupling_size_MHz": 1.05, "highest_NQR_line_MHz": 0.94}, "H1": {"Vzz_1e21_V_per_m2": 3.91, "asymmetry": 0.12, "isotope": "2H", "quadrupole_coupling_size_MHz": 0.27, "highest_NQR_line_MHz": 0.211}, "H2": {"Vzz_1e21_V_per_m2": 3.06, "asymmetry": 0.04, "isotope": "2H", "quadrupole_coupling_size_MHz": 0.211, "highest_NQR_line_MHz": 0.161}, "H3": {"Vzz_1e21_V_per_m2": 3.8, "asymmetry": 0.13, "isotope": "2H", "quadrupole_coupling_size_MHz": 0.262, "highest_NQR_line_MHz": 0.205}, "H4": {"Vzz_1e21_V_per_m2": 2.96, "asymmetry": 0.04, "isotope": "2H", "quadrupole_coupling_size_MHz": 0.205, "highest_NQR_line_MHz": 0.155}, "H5": {"Vzz_1e21_V_per_m2": 2.57, "asymmetry": 0.06, "isotope": "2H", "quadrupole_coupling_size_MHz": 0.178, "highest_NQR_line_MHz": 0.136}, "H6": {"Vzz_1e21_V_per_m2": 2.74, "asymmetry": 0.04, "isotope": "2H", "quadrupole_coupling_size_MHz": 0.189, "highest_NQR_line_MHz": 0.144}, "H7": {"Vzz_1e21_V_per_m2": 2.38, "asymmetry": 0.05, "isotope": "2H", "quadrupole_coupling_size_MHz": 0.164, "highest_NQR_line_MHz": 0.125}, "H8": {"Vzz_1e21_V_per_m2": 2.21, "asymmetry": 0.13, "isotope": "2H", "quadrupole_coupling_size_MHz": 0.152, "highest_NQR_line_MHz": 0.119}, "H9": {"Vzz_1e21_V_per_m2": 2.79, "asymmetry": 0.03, "isotope": "2H", "quadrupole_coupling_size_MHz": 0.193, "highest_NQR_line_MHz": 0.146}, "H10": {"Vzz_1e21_V_per_m2": 2.74, "asymmetry": 0.05, "isotope": "2H", "quadrupole_coupling_size_MHz": 0.19, "highest_NQR_line_MHz": 0.144}, "Pb": {"Vzz_1e21_V_per_m2": 5.14, "asymmetry": 0.11}, "C1": {"Vzz_1e21_V_per_m2": 3.51, "asymmetry": 0.28}, "C2": {"Vzz_1e21_V_per_m2": 1.59, "asymmetry": 0.17}, "C3": {"Vzz_1e21_V_per_m2": 3.79, "asymmetry": 0.71}, "O1": {"Vzz_1e21_V_per_m2": -14.6, "asymmetry": 0.74, "isotope": "17O", "quadrupole_coupling_size_MHz": 9.03, "highest_NQR_line_MHz": 2.49}, "O2": {"Vzz_1e21_V_per_m2": 12.5, "asymmetry": 0.18, "isotope": "17O", "quadrupole_coupling_size_MHz": 7.72, "highest_NQR_line_MHz": 2.3}, "O3": {"Vzz_1e21_V_per_m2": -13.7, "asymmetry": 0.21, "isotope": "17O", "quadrupole_coupling_size_MHz": 8.49, "highest_NQR_line_MHz": 2.53}, "I1": {"Vzz_1e21_V_per_m2": 35.5, "asymmetry": 0.5, "Vzz_axis": "along b", "isotope": "127I", "quadrupole_coupling_size_MHz": 590, "highest_NQR_line_MHz": 170}, "I2": {"Vzz_1e21_V_per_m2": -14.0, "asymmetry": 0.17, "Vzz_axis": "along b", "isotope": "127I", "quadrupole_coupling_size_MHz": 233, "highest_NQR_line_MHz": 69.6}, "I3": {"Vzz_1e21_V_per_m2": -17.5, "asymmetry": 0.36, "Vzz_axis": "at 42° to the line to its nearest atom, an H", "isotope": "127I", "quadrupole_coupling_size_MHz": 291, "highest_NQR_line_MHz": 85.3}}}, "structure": {"cell": {"a": 22.122, "b": 6.464, "c": 8.934, "beta": 93.22}, "sites": [["N", "4c", 0.1609, -0.0053, 0.0707], ["H", "4c", 0.1063, 0.9527, 0.7261], ["H", "4c", 0.1235, 0.905, 0.086], ["H", "4c", 0.14, 0.1467, 0.6778], ["H", "4c", 0.147, 0.1217, 0.0086], ["H", "4c", 0.1551, 0.134, 0.2813], ["H", "4c", 0.1781, 0.7607, 0.3227], ["H", "4c", 0.1909, 0.9101, 0.0088], ["H", "4c", 0.2017, 0.8848, 0.7072], ["H", "4c", 0.2361, 0.9154, 0.4092], ["H", "4c", 0.2519, 0.2904, 0.7636], ["Pb", "4c", 0.0048, 0.4667, 0.2578], ["C", "4c", 0.1896, 0.0576, 0.2178], ["C", "4c", 0.2147, 0.8686, 0.3018], ["C", "4c", 0.239, 0.212, 0.1889], ["O", "4c", 0.1454, 0.0215, 0.7381], ["O", "4c", 0.2382, 0.7957, 0.6874], ["O", "4c", 0.245, 0.7459, 0.9374], ["I", "4c", 0.0146, 0.9663, 0.2548], ["I", "4c", 0.1014, 0.4905, 1.0033], ["I", "4c", 0.1079, 0.4728, 0.5259]], "relaxed_in": "r²SCAN+rVV10", "starting_structure": "a measured one from the Crystallography Open Database"}, "ground_state": {"method": "r²SCAN+rVV10", "program": "dft", "energy_above_hull_meV_per_atom": 78, "magnetic_order": "none"}, "notes_on_the_results": {"notes": ["By Löwdin's projections, I1's p orbital along the axis of Vzz holds 1.61 electrons, and the two across it 1.92 each on average; I2's p orbital along the axis of Vzz holds 1.89 electrons, and the two across it 1.76 each on average; I3's p orbital along the axis of Vzz holds 1.91 electrons, and the two across it 1.75 each on average. These counts move charge from anions to cations, so they compare only between sites with like neighbours, and to about 0.03 electron. In our tests such counts followed large changes of a gradient, but not always those of about 10%."]}, "run_times": {"this_property": ["r²SCAN+rVV10 single point with electric field gradients (42 atoms, 72 k-points): 37 s on 16 vCPUs (AMD EPYC).", "r²SCAN+rVV10 single point (42 atoms, 72 k-points): 59 s on 16 vCPUs (AMD EPYC).", "Together these used 26 vCPU-minutes."]}}